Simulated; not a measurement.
{"formula": "HfIrPdZn", "space_group": "I-4m2", "property": "electric field gradients and quadrupole couplings", "method": {"name": "r²SCAN", "program": "our DFT code", "known_error": "These runs use's own PAW data, which differ from the ground state's."}, "notes": ["The gradients are for atoms at rest. Vzz is the tensor's principal value of largest size. A coupling is the size of eQVzz/h, for the isotope's tabulated quadrupole moment Q (Stone, IAEA, INDC(NDS)-0833, 2021).", "Spin–orbit coupling is left out, which can move the gradients at and beside Hf and Ir. In our tests it moved some heavy elements' by next to nothing, and Bi's in Bi₂Se₃ by over half."], "caution": "Some of these results are doubtful; see the notes after them.", "structure": {"cell": {"a": 4.165, "c": 7.196}, "sites": [["Hf", "2a", 0, 0, 0], ["Ir", "2c", 0, 0.5, 0.25], ["Pd", "2d", 0, 0.5, 0.75], ["Zn", "2b", 0, 0, 0.5]], "relaxed_in": "r²SCAN", "starting_structure": "a calculated one from the Alexandria database"}, "values": {"sites": {"Hf": {"Vzz_1e21_V_per_m2": -5.08, "asymmetry": 0.0, "isotope": "177Hf", "quadrupole_coupling_size_MHz": 414, "highest_NQR_line_MHz": 88.7}, "Ir": {"Vzz_1e21_V_per_m2": 3.67, "asymmetry": 0.0, "Vzz_axis": "along c", "isotope": "191Ir", "quadrupole_coupling_size_MHz": 72.5, "highest_NQR_line_MHz": 36.3}, "Pd": {"Vzz_1e21_V_per_m2": 4.08, "asymmetry": 0.0, "isotope": "105Pd", "quadrupole_coupling_size_MHz": 65.1, "highest_NQR_line_MHz": 19.5}, "Zn": {"Vzz_1e21_V_per_m2": -0.79, "asymmetry": 0.0, "isotope": "67Zn", "quadrupole_coupling_size_MHz": 2.32, "highest_NQR_line_MHz": 0.695}}}, "ground_state": {"method": "r²SCAN", "program": "our DFT code", "energy_above_hull_meV_per_atom": 54, "magnetic_order": "none"}, "notes_on_the_results": {"notes": ["By Löwdin's projections in our DFT code, Ir's d orbitals hold 8.20 electrons, and dxy + dx²−y² − (dxz + dyz)/2 − dz² is +0.01, with z along the axis of Vzz. These counts move charge from anions to cations, so they compare only between sites with like neighbours, and to about 0.03 electron. A positive imbalance makes Vzz more positive, but uneven p orbitals, which aren't counted, often outweigh it.", "The gradient at Pd is what is left of large parts that cancel. In our repeats of gradients over 0.3 × 10²¹ V/m² that passed our other checks, our DFT code's and VASP's sizes differed by over a quarter at 3 of 36 sites of Pd.", "The gradient at Ir is less sure than the known error says.", "At Hf, Pd and Zn, a coarser mesh of k-points may change the gradient by up to a quarter, or by 0.04 × 10²¹ V/m² where it is small."]}, "run_times": {"this_property": ["Our DFT code, r²SCAN single point with electric field gradients (4 atoms, 16,000 k-points): 3.1 min on 4 vCPUs (Intel Xeon).", "Our DFT code, r²SCAN single point with electric field gradients on a coarser k-mesh as a check (4 atoms, 6,400 k-points): 66 s on 4 vCPUs (Intel Xeon).", "Our DFT code, r²SCAN single point (4 atoms, 3,456 k-points): 36 s on 4 vCPUs (AMD EPYC).", "Together these used 19 vCPU-minutes."]}}